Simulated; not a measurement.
{"formula": "GeAs2Te4", "space_group": "R-3m", "property": "point defect", "of": {"defect": "As vacancy"}, "method": {"name": "r²SCAN+rVV10 supercell at one k-point, searched from several starting structures in PBEsol, corrected for its size, and set against HSE06's band edges", "program": "VASP 6.6.1, with our DFT code for the band edges and the permittivity, and pydefect 0.10.1 for the correction", "known_error": "This sort of defect wasn't checked systematically, but donors' levels deeper than 0.1 eV were 0.4 eV from measured ones on average, and anion vacancies' 0.6 eV; formation energies were 0.5 eV off for Schottky and Frenkel pairs, nearly all in halides, and a like calculation of neutral oxygen vacancies was 0.8 eV off."}, "notes": ["At a charge of −1 or above, the vacancy's holes can bond the anions around it in many ways. So further starting structures brought those anions together, or moved one towards the empty site. The most promising new structures, if any, were also relaxed in r²SCAN+rVV10, and count where it finds them clearly lower. A still lower one isn't ruled out.", "Only the nearest neighbours are listed, so longer bonds may be left out.", "The remaining notes are on the crystal's structure and ground state.", "The ground state's two gaps alone don't show whether spin–orbit coupling has inverted the bands.", "With spin–orbit coupling a gap in r²SCAN+rVV10 is usually too narrow, unless the bands are inverted, so it needn't be nearer the real one than the gap without."], "caution": "Some of these results are doubtful; see the notes after them.", "values": {"host_band_gap_eV": 0.45, "stable_charges": [0, -1, -2, -3], "transition_levels": [{"charges": "0/-1", "above_valence_band_eV": 0.0, "below_conduction_band_eV": 0.45, "kind": "shallow acceptor"}, {"charges": "-1/-2", "above_valence_band_eV": 0.0, "below_conduction_band_eV": 0.44, "kind": "shallow acceptor"}, {"charges": "-2/-3", "above_valence_band_eV": 0.01, "below_conduction_band_eV": 0.44, "kind": "shallow acceptor"}], "formation_energy_with_fermi_level_at_valence_band_top_eV": {"+1": 0.95, "0": 0.25, "-1": 0.25, "-2": 0.26, "-3": 0.27}, "formation_energy_with_fermi_level_in_mid_gap_eV": -0.41, "growth_for_these_energies": {"favours_the_defect": "most", "chemical_potentials_from_elements_at_0_K_eV": {"As": -0.02}, "in_equilibrium_with": ["the phases into which the crystal would decompose, in its place", "elemental Te", "solid GeAs₂ from the Materials Project", "solid GeTe from Alexandria"]}}, "structure": {"cell": {"a": 4.094, "c": 39.769}, "sites": [["Ge", "3a", 0, 0, 0], ["As", "6c", 0, 0, 0.4237], ["Te", "6c", 0, 0, 0.1295], ["Te", "6c", 0, 0, 0.2896]], "relaxed_in": "r²SCAN+rVV10", "starting_structure": "a calculated one from the Materials Project"}, "ground_state": {"method": "r²SCAN+rVV10", "program": "our DFT code", "energy_above_hull_meV_per_atom": 22, "magnetic_order": "none"}, "notes_on_the_results": {"notes": ["Charges from +3 to −3 were calculated, in a supercell of 49 atoms whose images lie 10.8 Å apart. There, at one mean-value k-point, away from Γ, VASP relaxed 29 defect structures with PBEsol, and then, with r²SCAN+rVV10, the best at each charge that the defect held. A relaxation stops, often at its first step in the second functional, once it is predicted to gain under 4 meV more in the first or 8 meV in the second, and that gain is counted. One that runs out of steps may have up to 50 meV left. The size correction (after Kumagai and Oba) uses a static permittivity taken as 78 to over 200 by axis. In our DFT code's perturbation theory with r²SCAN a polar vibration is imaginary, at 68i cm⁻¹, perhaps only for want of k-points, and that vibration is taken as real and very soft. That functional gives this crystal a direct gap of only 0.49 eV, so the permittivity is a rough one, from a coarse k-mesh that avoids the points of high symmetry.", "Aligned by the mean electrostatic potential, HSE06's valence-band top lies 0.09 eV below r²SCAN+rVV10's, and its conduction-band bottom 0.11 eV above r²SCAN+rVV10's, whose gap is 0.25 eV with the supercell's settings. These values leave out spin–orbit coupling, which narrows the ground state's gap by 0.15 eV. Unless it is said below, a deep level stays put while those edges move, so its depth changes by that edge's shift.", "The level (0/−1) is shallow: no deeper state of its hole was found by a search that began in PBEsol, and a hydrogen-like model with a calculated band mass of 0.17 free-electron masses binds it by under 0.01 eV. The level (−1/−2) is shallow: no deeper state of its hole was found by a search that began in PBEsol, and a hydrogen-like model with a calculated band mass of 0.17 free-electron masses binds it by under 0.01 eV. The level (−2/−3) is shallow: no deeper state of its hole was found by a search that began in PBEsol, and a hydrogen-like model with a calculated band mass of 0.17 free-electron masses binds it by under 0.01 eV. No positive state was found to be stable in the gap (though the crossing (+1/−3) lies only 0.17 eV inside the valence band).", "At a charge of −3, its 6 nearest Te (at first 2.83 to 3.00 Å away) move about 0.05 Å inwards.", "At a charge of +1 it or the atoms near it can rearrange, but the best such structure that was found misses being stable by 0.70 eV where it comes nearest: one Te atom nearby moves 2.4 Å, into the empty site, and then has 5 Te at 2.87 to 3.46 Å.", "These energies put the crystal 22 meV per atom above its competing phases of other formulas, which is within the functional's error, so it is taken as level with them, which narrows the chemical potentials' range or fixes them.", "With the Fermi level at the valence-band top, the formation energy is 1.25 eV at a charge of +3. By these runs that charge is never stable, and in a larger cell the defect may not keep it.", "With the Fermi level less than 0.36 eV below the conduction-band bottom its energy is below zero, so it would form until it had pushed the Fermi level back.", "The remaining notes are on the crystal's structure and ground state.", "In r²SCAN+rVV10, a gap as narrow as this crystal's is often half the real one, or less."]}, "run_times": {"this_property": ["Our DFT code, r²SCAN single point, 2 runs (7 atoms): 7 s (64 k-points) and 8 s (256 k-points) on 4 vCPUs (AMD EPYC).", "Our DFT code, r²SCAN single point with band energies, 6 runs (7 atoms): from 8 s (128 k-points, bands at 11 k-points) to 15 s (128 k-points, bands at 90 k-points) on 4 vCPUs, summing to 61 s.", "Our DFT code, HSE06 single point with band energies, 3 runs (7 atoms, 100 k-points): from 32 min (bands at 11 k-points) to 41 min (bands at 12 k-points) on 16 vCPUs (AMD EPYC), summing to 1.8 h.", "Our DFT code, r²SCAN DFPT permittivity and Born charges with their ground state (7 atoms, 49 k-points): 4.8 min on 4 vCPUs (AMD EPYC).", "Our DFT code, r²SCAN DFPT Γ-point phonons with their ground state (7 atoms, 49 k-points): 11 min on 4 vCPUs (AMD EPYC).", "pydefect, finite-size charge corrections, 33 runs: 2 to 4 s each on 4 vCPUs, summing to 84 s.", "Its runs, timed or not, include those on the perfect crystal, and any on an element, but not those behind its hull of competing phases."]}}